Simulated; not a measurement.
{"formula": "Ca2Co2Ge2N", "space_group": "C2/m", "property": "magnetocrystalline anisotropy and orbital moments", "method": {"name": "r²SCAN with spin–orbit coupling, in the projected form, by second variation, summed by tetrahedra", "program": "dft", "known_error": "On 20 ferromagnetic metals in our tests, given their measured structures and orders, it had the measured easy direction for 16 and the anisotropy constant within a factor of two for 10, but another order can reverse its sign. r²SCAN has no unique form for spins that can tilt. On 60 random magnets with small cells, in the DFT code but with smearing, older PAW data and coarser k-meshes, the spin–orbit part in its multicollinear form, which we trust less, differed from the projected form's by a median of 21%, and had the other sign for 6. In the projected form, second variation came within 10% of self-consistent runs for 56 of the 58 of those that had both."}, "notes": ["In the calculated order, spins are opposed in half of the Co–Co pairs at 2.93 Å and in all at 3.54 Å. The real crystal's pattern can be another.", "The anisotropy is for 0 K, and includes the dipolar energy. We haven't tested the orbital moments against measurements.", "The remaining notes are on the crystal's structure and ground state.", "r²SCAN can give a metal moments that are too large, or that the real one lacks, and can choose the wrong order.", "r²SCAN puts the magnetic metals Cr, Fe and Co too low in energy beside many of their compounds, so this crystal's energy above the hull may be too high."], "caution": "The crystal's structure or ground state is in some doubt; see the notes after the results.", "values": {"anisotropy_constant_MJ_per_m3": 0.15, "anisotropy_energy_meV_per_magnetic_atom": 0.054, "easy_axis": "[0.44 0.75 1]", "hard_axis": "[−0.32 1 −0.37]", "direction_is_clear_of_the_k_point_error": true, "orbital_moments_μB": {"spins along [0.44 0.75 1]": {"Co": 0.066}, "spins along [0.81 1 −0.53]": {"Co": 0.055}}}, "structure": {"cell": {"a": 10.87, "b": 3.901, "c": 6.962, "beta": 129.24}, "sites": [["Ca", "4i", 0.4404, 0, 0.7139], ["Co", "4i", 0.19, 0, 0.0795], ["Ge", "4i", 0.1589, 0, 0.7084], ["N", "2a", 0, 0, 0]], "relaxed_in": "r²SCAN", "starting_structure": "a calculated one from the Alexandria database"}, "ground_state": {"method": "r²SCAN", "program": "dft", "energy_above_hull_meV_per_atom": 18, "magnetic_order": "antiferromagnetic"}, "notes_on_the_results": {"notes": ["Spin–orbit coupling is added to the collinear state by second variation. In r²SCAN the spin moments within atomic spheres are Co ±1.13 μB.", "The easiest direction is [0.44 0.75 1]. Spins along [0.81 1 −0.53] cost 0.054 meV per magnetic atom more, and along [−0.32 1 −0.37], the hardest, 0.239. The barrier between the first two is K = 0.151 MJ/m³, to within about 0.015 from the k-points and how they are summed. The order has less symmetry than the crystal, and this is for the domain whose spins are reversed by the shortest step along [110] and kept by that along [1 −1 0].", "In meV per magnetic atom, the energy along [0.81 1 −0.53] less that along [0.44 0.75 1] is made of +0.045 from spin–orbit coupling in second variation with smearing, +0.011 from removing the smearing and −0.002 from the dipolar fields between the atoms (without a sample's shape). Half the change in each element's spin–orbit energy is Ca −0.001, Co +0.024, Ge +0.017, N +0.002. That splits what two elements cause together equally between them, and would add up to the first part if second order were exact.", "Orbital moments are means over a site's atoms, projected on orthogonalised (Löwdin) atomic orbitals, in second variation, and positive where parallel to the atom's spin.", "The dipolar part is summed over the spin density of the run without spin–orbit coupling. It leaves out each atom's field on itself, taking an atom to be all the points that lie nearest to it. With touching spheres as the atoms, it would be −0.003 meV per magnetic atom, in place of −0.002.", "In its projected form, r²SCAN sees the spin density only along the direction that is being tested, so a tilt of the spins away from that direction has no exchange field.", "The finest k-mesh has 1,800 points. The directions' energies are summed on it by tetrahedra, which have no smearing but converge more slowly with the k-mesh. The density, the spin and orbital moments and the elements' shares have a Gaussian smearing of 0.1 eV. The PAW data and the cutoff, of 561 eV, are the defaults of the DFT code.", "The remaining notes are on the crystal's structure and ground state.", "In its magnetic order, a distortion shifts atoms by up to 0.02 Å, which is averaged out in the structure that is given."]}, "run_times": {"this_property": ["r²SCAN single point (14 atoms, 225 k-points, spin-polarised): 27 s on 16 vCPUs (Intel Xeon).", "NumPy and SciPy, dipolar sum over the spin density: 3 s on 16 vCPUs (Intel Xeon).", "r²SCAN single point with force-theorem magnetic anisotropy, continued from the converged state (14 atoms, 225 k-points, 1,800-point k-mesh for the non-self-consistent bands, spin-polarised): 9.3 min on 16 vCPUs (Intel Xeon).", "Together these used 2.6 vCPU-hours."]}}